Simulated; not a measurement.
{"formula": "Sr4SeS3", "space_group": "P4/mmm", "property": "lattice thermal conductivity", "of": {"temperature_K": 300}, "method": {"name": "the phonons' Boltzmann equation with three-phonon, four-phonon and isotope scattering, and wave-like tunnelling between branches, on forces from r²SCAN+rVV10", "program": "The DFT code, phono3py 4.13 and FourPhonon 1.3, with our own scripts for the force constants", "known_error": "In our test of r²SCAN near 300 K on 44 crystals that are bonded in three dimensions, it lay typically 13% above single crystals' measured values and 50% above polycrystals', and one in ten was off by a factor of 2."}, "notes": ["Se and S are ordered here on sites with like surroundings, over which a real sample may mix them at random. The conductivity is the ordered model's. Scattering by disorder is left out, so the disordered alloy's may be several times lower, above all where it mixes unlike masses.", "The conductivity is a mean over directions, for the perfect lattice as it is at 0 K, whether or not that survives to this temperature.", "The force constants were fitted to the forces in 90 randomly displaced supercells, with Born charges found by perturbation theory with r²SCAN.", "The strongest bonds set the cubic forces' share, which says little of a loosely held atom.", "The carriers' medians are weighted by the heat that each mode carries, and that of the free path needn't be the product of the other two. These medians follow whichever modes still carry the heat, so more scattering can raise them.", "Branches are counted from the lowest at each wavevector.", "The phonons' mesh has 1,445 wavevectors, and a listed mode's share of the heat is that of all its equivalent wavevectors together. The modes nearest Γ also stand for the longer waves that the mesh misses, so their shares, and those of the lowest frequencies, depend on the mesh.", "Tunnelling between branches is in the conductivity, and is left out of the shares of the heat and of the medians.", "The grains' walls are taken to scatter every phonon. The values by axis within one grain include tunnelling.", "An element's sites are numbered in the order in which the structure lists them.", "Wavevectors q are in the reciprocal axes of the conventional cell.", "The remaining notes are on the crystal's structure and ground state.", "The gap in r²SCAN+rVV10 is typically 20 to 30% too narrow, by our tests."], "values": {"conductivity_W_per_m_K": 9.0, "conductivity_by_axis_W_per_m_K": {"a": 9.9, "b": 9.9, "c": 7.1}, "isotopically_pure_conductivity_W_per_m_K": 9.1, "conductivity_in_100_nm_grains_W_per_m_K": 5.2, "conductivity_by_axis_within_one_100_nm_grain_W_per_m_K": {"a": 5.9, "b": 5.9, "c": 3.9}, "frequency_below_which_heat_is_carried_in_100_nm_grains_cm-1": {"50%": 82, "90%": 139}, "percent_of_heat_by_the_lowest_three_branches_in_100_nm_grains": 47, "lattice_thermal_diffusivity_mm2_per_s": 6.4, "isochoric_heat_capacity_MJ_per_m3_K": 1.41, "heat_carriers": {"median_free_path_nm": 40, "median_speed_km_per_s": 2.4, "median_lifetime_ps": 16, "percent_of_heat_capacity_that_carries_half_the_heat": 2.3}, "frequency_below_which_heat_is_carried_cm-1": {"50%": 60, "90%": 129}, "percent_of_heat_by_frequency_cm-1": {"0 to 20": 13, "20 to 40": 21, "40 to 60": 16, "60 to 80": 16, "80 to 100": 13, "100 to 120": 7, "120 to 140": 8, "140 to 160": 3, "over 160": 3}, "percent_of_heat_by_branch": {"1": 35, "2": 16, "3": 13, "4": 5, "5": 5, "6": 3, "7 to 24": 23}, "modes_that_carry_the_most_heat": [{"branch": 1, "at": "q = (1/17, 0, 0)", "equivalent_wavevectors": 4, "frequency_cm-1": 12, "speed_km_per_s": 2.6, "lifetime_ps": 620, "percent_of_heat": 3.9}, {"branch": 1, "at": "q = (1/17, 1/17, 1/5)", "equivalent_wavevectors": 8, "frequency_cm-1": 22, "speed_km_per_s": 2.5, "lifetime_ps": 300, "percent_of_heat": 3.2}, {"branch": 1, "at": "q = (1/17, 1/17, 0)", "equivalent_wavevectors": 4, "frequency_cm-1": 16, "speed_km_per_s": 2.5, "lifetime_ps": 570, "percent_of_heat": 3.0}, {"branch": 3, "at": "q = (1/17, 0, 0)", "equivalent_wavevectors": 4, "frequency_cm-1": 22, "speed_km_per_s": 4.9, "lifetime_ps": 90, "percent_of_heat": 2.1}, {"branch": 1, "at": "q = (2/17, 1/17, 0)", "equivalent_wavevectors": 8, "frequency_cm-1": 26, "speed_km_per_s": 2.4, "lifetime_ps": 240, "percent_of_heat": 1.9}, {"branch": 2, "at": "q = (0, 0, 1/5)", "equivalent_wavevectors": 2, "frequency_cm-1": 14, "speed_km_per_s": 2.5, "lifetime_ps": 480, "percent_of_heat": 1.9}, {"branch": 1, "at": "q = (0, 0, 1/5)", "equivalent_wavevectors": 2, "frequency_cm-1": 14, "speed_km_per_s": 2.5, "lifetime_ps": 480, "percent_of_heat": 1.9}, {"branch": 2, "at": "q = (1/17, 1/17, 0)", "equivalent_wavevectors": 4, "frequency_cm-1": 16, "speed_km_per_s": 2.5, "lifetime_ps": 340, "percent_of_heat": 1.8}], "heat_capacity_weighted_anharmonic_linewidth_percent_of_frequency": 1.1, "cubic_forces_at_classical_thermal_displacements_percent_of_harmonic": 17, "four_phonon_percent_of_heat_carrying_phonons_scattering": 8, "tunnelling_percent_of_conductivity": 2}, "structure": {"cell": {"a": 4.297, "c": 12.145}, "sites": [["Sr", "1a", 0, 0, 0], ["Sr", "1b", 0, 0, 0.5], ["Sr", "2h", 0.5, 0.5, 0.2545], ["Se", "1c", 0.5, 0.5, 0], ["S", "1d", 0.5, 0.5, 0.5], ["S", "2g", 0, 0, 0.2519]], "relaxed_in": "r²SCAN+rVV10", "starting_structure": "a calculated one from the Open Quantum Materials Database"}, "ground_state": {"method": "r²SCAN+rVV10", "program": "dft", "energy_above_hull_meV_per_atom": 9, "magnetic_order": "none"}, "notes_on_the_results": {"notes": ["The conductivity would be 9% higher without four-phonon scattering, and 1% lower in the relaxation-time approximation.", "Our own correction for the longest sound waves, which phono3py's mesh samples poorly, gives 8% of the conductivity.", "By the fitted force constants, the lowest optical mode at Γ is 57 cm⁻¹, moving the atoms mostly perpendicular to c, with 62% of its kinetic energy on Sr (30% on Sr1 and 28% on Sr2) and 29% on Se; and the lowest mode of the waves that double the cell, at Z, is 33 cm⁻¹, moving the atoms mostly perpendicular to c, with 60% of its kinetic energy on Sr (34% on Sr1 and 26% on Sr3) and 31% on Se. Under 40 cm⁻¹ the fit can be off by tens of cm⁻¹, and can hide a weak instability. A mode can be low because its atoms are heavy, so these shares needn't show which atom is held most loosely.", "A separate calculation of its harmonic spectrum, by frozen waves, found no imaginary mode at its own wavevectors."]}, "run_times": {"this_property": ["Drawing of randomly displaced supercells: 1 s on 4 vCPUs (AMD EPYC).", "r²SCAN+rVV10 single point, 94 runs: from 5 s (24 atoms, 12 k-points) to 24 s (40 atoms, 18 k-points) on 16 vCPUs (AMD EPYC), summing to 17 min.", "r²SCAN DFPT permittivity and Born charges with their ground state (8 atoms, 100 k-points, further k-points of its own for the field's response): 15 s on 16 vCPUs (AMD EPYC).", "phono3py and FourPhonon, phonon Boltzmann transport with three-phonon scattering and randomly sampled four-phonon processes, after a fit of force constants to given forces (8 atoms, 1,445 three-phonon q-points): 3.2 min on 16 vCPUs (AMD EPYC).", "Together these used 5.5 vCPU-hours."]}}